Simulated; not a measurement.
{"formula": "Ba2CaMoO6", "space_group": "Fm-3m", "property": "Raman spectrum", "method": {"name": "harmonic modes at Γ, from force constants, Born charges and Raman tensors by perturbation theory in r²SCAN, with Placzek's formula for a powder's areas at 532 nm and 300 K, off resonance", "program": "The DFT code, with our own scripts for the modes, their symmetries and their areas", "known_error": "In our tests on 40 insulators, half of 110 measured Raman lines were met within 1.4%, and nine in ten within 7%; none of those crystals had an imaginary mode at Γ."}, "notes": ["Strongest means of largest area. Widths aren't calculated, and a narrow line may stand taller.", "Only a few kinds of bond are examined in naming a mode's motion, so it may also stretch others.", "The remaining notes are on the crystal's structure and ground state.", "The gap in r²SCAN is typically 20 to 30% too narrow, by our tests."], "caution": "Some of these results are doubtful; see the notes after them.", "values": {"lines_allowed_by_symmetry": 4, "strongest_line_cm-1": null, "strongest_line_percent_of_area": null, "strongest_line_efficiency_1e-9_per_cm_per_sr": null, "total_efficiency_1e-9_per_cm_per_sr": null, "lines": [{"frequency_cm-1": 94, "symmetry": "T2g", "area_percent_of_strongest": null, "kinetic_energy_and_motion": "Ba 100%"}, {"frequency_cm-1": 403, "symmetry": "T2g", "area_percent_of_strongest": null, "kinetic_energy_and_motion": "O 100%; bends MoO₆ groups"}, {"frequency_cm-1": 556, "symmetry": "Eg", "area_percent_of_strongest": null, "kinetic_energy_and_motion": "O 100%; stretches Mo–O antisymmetrically"}, {"frequency_cm-1": 811, "symmetry": "A1g", "area_percent_of_strongest": null, "kinetic_energy_and_motion": "O 100%; stretches Mo–O symmetrically"}], "optical_modes_by_where_symmetry_allows_them": {"Raman": "A1g + Eg + 2T2g", "infrared": "4T1u", "neither Raman nor infrared": "T1g + T2u"}, "mean_electronic_permittivity": 4.43}, "structure": {"cell": {"a": 8.391}, "sites": [["Ba", "8c", 0.25, 0.25, 0.25], ["Ca", "4a", 0, 0, 0], ["Mo", "4b", 0.5, 0.5, 0.5], ["O", "24e", 0.2712, 0, 0]], "relaxed_in": "r²SCAN", "starting_structure": "a measured one from the Crystallography Open Database"}, "measured": ["The measured highest Raman-active phonon that isn't an LO mode is 802 cm⁻¹, by Raman scattering (Liegeois-Duyckaerts and Tarte, Spectrochimica Acta Part A, 1974).", "A measured frequency includes anharmonicity, which a harmonic one leaves out, and a mode that the measurement doesn't see can lie higher."], "ground_state": {"method": "r²SCAN", "program": "dft", "energy_above_hull_meV_per_atom": 0, "magnetic_order": "none"}, "notes_on_the_results": {"notes": ["By the unsettled areas, the line of largest area, at 94 cm⁻¹ and of symmetry T2g, has an efficiency of 294 × 10⁻⁹ per cm and steradian, and 37% of the area of all the lines. Together, they have 802 × 10⁻⁹ per cm and steradian.", "The line at 811 cm⁻¹ is 100% as strong as the strongest, so a small error could make them change places.", "No strongest line or area counts as a value, since the structure is unstable as calculated.", "With a least direct gap of only 2.55 eV in r²SCAN, the Raman strengths are rough, and in our test a gap of 1.2 eV gave ZnO the wrong strongest line. They grow fast as a gap narrows, so any error in the gap shows in them, and a laser of 2.33 eV that is near the real gap, or above it, gives other strengths, by resonance.", "An imaginary frequency means that in r²SCAN the crystal would distort along that vibration. Moving the atoms along the vibration at 77i cm⁻¹ would lower the space group to I4/m, R-3 or C2/m, or further, depending on how its components are combined.", "An imaginary mode, T1g at 77i cm⁻¹, isn't Raman-active, and so isn't among the lines.", "Its harmonic spectrum, by frozen waves, has a mode of 77i cm⁻¹ at Γ, so the crystal may distort at 0 K, and all of this is for the undistorted structure."]}, "run_times": {"this_property": ["r²SCAN DFPT Γ-point phonons, permittivity and Born charges with their ground state (10 atoms, 5×5×5 k-mesh, further k-points of its own for the field's response): 23 s on 16 vCPUs (AMD EPYC).", "r²SCAN DFPT Raman tensors and χ⁽²⁾ with their ground state (10 atoms, 4×4×4 k-mesh, further k-points of its own for the field's response): 17 s on 16 vCPUs (AMD EPYC).", "Together these used 11 vCPU-minutes."]}}